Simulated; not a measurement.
{"formula": "LaSc2Ge4", "space_group": "Immm", "property": "orbital make-up of the electronic states", "method": {"name": "r²SCAN, with Löwdin's projections of the states", "program": "our DFT code", "known_error": "In our tests on 61 crystals, our DFT code and VASP agreed within 0.05 eV on a centre and 1 point on a share nine times in ten, but another choice of orbitals often changes a share by 10 to 60% of itself, and typically moves a centre by 0.1 eV, or by 0.3 for an early metal's d and 0.7 for a metal's p."}, "notes": ["Our DFT code projects the states on free atoms' orbitals, made orthogonal by Löwdin's method, and our own script averages over energy, so counts and shares are approximate.", "A shell's centre is the mean energy of the middle 80% of its filled states, over all its element's atoms, and its marks are the means around their 10% and 90% points. Its count includes its share of the bonds, so a formally empty shell has one too.", "Energies are from the Fermi level, and states are counted down to −12 eV, or −17 for La 5d, Sc 3d, Ge 4s and Ge 4p. A shell may have gaps between its marks, so its centre is a mean and needn't be a level. Weight in a distant band can pull a mark far out, and the centre too.", "Densities of states are of both spins, and are converged to about 5%, except beside narrow peaks and in dips. Those at the Fermi level are averaged over about 0.1 eV, so beside a steep edge they take in its tail.", "The rest of the states lies in shells that aren't named, such as most elements' outer s, or in no orbital, as between the atoms. Most metals' empty p shells aren't projected on, so their neighbours' counts and shares take in part of that weight.", "The d shells of La and Sc are wide enough to take in part of the neighbours' states, so their weight in the filled states and at the Fermi level can be too high.", "The f shell of La is empty in the free atom, so its count is mixed in from other states, and its weight in the filled states and at the Fermi level depends much on the projection."], "structure": {"cell": {"a": 3.811, "b": 4.163, "c": 19.043}, "sites": [["La", "2a", 0, 0, 0], ["Sc", "4j", 0.5, 0, 0.185], ["Ge", "4i", 0, 0, 0.4183], ["Ge", "4j", 0.5, 0, 0.3305]], "relaxed_in": "r²SCAN", "starting_structure": "a calculated one from the Alexandria database"}, "values": {"filled_shells": {"La 5d": {"electrons_per_atom": 2.1, "centre_eV": -2.41, "lower_mark_eV": -7.9, "upper_mark_eV": -0.4}, "La 4f": {"electrons_per_atom": 0.2, "centre_eV": -1.48, "lower_mark_eV": -4.8, "upper_mark_eV": -0.3}, "Sc 3d": {"electrons_per_atom": 1.9, "centre_eV": -1.93, "lower_mark_eV": -6.4, "upper_mark_eV": -0.3}, "Ge 4s": {"electrons_per_atom": 1.4, "centre_eV": -8.71, "lower_mark_eV": -11.1, "upper_mark_eV": -4.4}, "Ge 4p": {"electrons_per_atom": 2.9, "centre_eV": -2.92, "lower_mark_eV": -6.9, "upper_mark_eV": -1.0}}, "states_at_the_fermi_level_per_eV_per_atom": 0.38, "mean_states_per_eV_per_atom_in_ranges_from_the_fermi_level": {"−1.5 to 0 eV": 0.45, "−0.3 to 0 eV": 0.38, "0 to 0.3 eV": 0.5, "0 to 1.5 eV": 0.54}, "shares_at_the_fermi_level_percent": {"Sc 3d": 48, "Ge 4p": 26, "La 5d": 16, "La 4f": 3, "Ge 4s": 2, "the rest": 5}, "states_at_the_fermi_level_per_eV_per_atom_of_its_element": {"La 5d": 0.43, "La 4f": 0.069, "Sc 3d": 0.63, "Ge 4s": 0.014, "Ge 4p": 0.17}}, "ground_state": {"method": "r²SCAN", "program": "our DFT code", "energy_above_hull_meV_per_atom": 50, "magnetic_order": "none"}, "notes_on_the_results": {"notes": ["Within 1.5 eV of the Fermi level the density of states, per eV and atom and averaged over about 0.1 eV, is highest (0.88) at +1.20 eV. Within 1.5 eV of the Fermi level it is lowest (0.34) at −0.05 eV."]}, "run_times": {"this_property": ["Our DFT code, r²SCAN single point with density of states (7 atoms, 10×10×10 k-mesh, 18×18×18 k-mesh for the density of states): 36 s on 16 vCPUs (AMD EPYC)."]}}